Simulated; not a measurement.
{"material": "amorphous Si₆₁Y₃₉ oxynitride with 29% N", "family": "silicate glasses and oxynitrides", "design": {"base": "Si", "second": "Y", "second_percent": 39, "third": null, "third_percent": 0, "fourth": null, "fourth_percent": 0, "nitrogen": 29}, "nominal_atomic_percent": {"N": 17.74, "O": 43.44, "Si": 23.68, "Y": 15.14}, "method": "One cell of this glass, which learned potentials quenched from the melt and DFT then relaxed. One cell's values scatter about the glass's. Springs kept the hot anions from pairing. So fast a quench leaves more disorder than a real glass has, and the composition may really crystallise or unmix. VASP then calculated the cells in r²SCAN+rVV10 at one k-point, without spin. A cell counts as relaxed if no force is over 0.15 eV/Å. A learned potential proposes how the ions follow a strain or a field, and directions in which it slides are pinned. That can leave one cell's modulus a fifth too high. The moduli are Voigt's averages, an upper bound. Neighbours are counted within 1.32 times the cation's usual distance to its three nearest anions, and their means are over the cations. The mean bond length averages each kind of bond's median. The formation energy is from the elements' crystals and molecules, whose runs had their own cutoff and k-meshes, with no correction. The electrons' responses are plain r²SCAN's. The spectrum is of independent electrons on a finer mesh, with the empty bands raised by HSE06's shift. Tauc's line is fitted where α is 30,000 to 200,000 per cm, and no gap is given where it ends well below the cells' lowest transitions. The index is at 633 nm, from ε∞ in a finite field, with that spectrum's dispersion.", "check_against_measurements": {"summary": "Against measurements on dense films and bulk glasses of oxides and oxynitrides, this method's mean error, and its root-mean-square error in a change, were: density 1% low and 5% (45 cases); Young's modulus 18% low and 21% (29 cases); index 1% high and 3% (34 cases); dielectric constant κ 3% low and 37% (76 cases); Tauc gap 13% low and 23% (31 cases, and 1 with no value). Over amorphous materials of all sorts, they were 1% high and 2% for 50 bond lengths, and 1% high and 13% for 53 coordination numbers. No formation energy or thermal conductivity was compared.", "properties": {"density": {"bar": "met", "least_change_taken_as_resolved": "12%"}, "Young's modulus": {"bar": "missed, with an error in a change of 21% (23% among films), against a bar of 11% and 64% for predicting no change", "least_change_taken_as_resolved": "26%"}, "refractive index": {"bar": "missed, with an error in a change of 4.1% among films, against a bar of 3.5% and 19% for predicting no change", "least_change_taken_as_resolved": "7%"}, "dielectric constant κ": {"bar": "missed, with an error in a change of 37% (45% among films), against a bar of 15% and 90% for predicting no change", "least_change_taken_as_resolved": "45%"}, "Tauc gap": {"bar": "missed, with an error in a change of 23%, against a bar of 9% and 39% for predicting no change", "least_change_taken_as_resolved": "26%"}, "mean bond length": {"bar": "missed, with an error in a change of 2.7% among films, against a bar of 2% and 22% for predicting no change", "least_change_taken_as_resolved": "4%"}, "mean coordination number": {"bar": "missed, with an error in a change of 13% (15% among films), against a bar of 10% and 69% for predicting no change", "least_change_taken_as_resolved": "17%"}}}, "atoms_in_the_cell": {"N": 17, "O": 43, "Si": 23, "Y": 15}, "density_g_per_cm3": 3.865, "youngs_modulus_gpa": 123.067, "mean_coordination": 5.026, "mean_bond_length_angstrom": 2.03, "formation_energy_ev_per_atom": -2.753, "static_dielectric_constant": 11.486, "refractive_index": 1.877, "tauc_gap_ev": 4.696, "bulk_modulus_gpa": 95.636, "shear_modulus_gpa": 47.866, "electronic_dielectric_constant": 3.432, "hse06_gap_between_levels_at_gamma_ev": 4.675, "failures": [], "structure_from_the_learned_potential": {"cubic_cell_side_angstrom": 10.781, "positions_angstrom": {"N": [[1.619, 2.144, 0.82], [10.742, 10.183, 4.12], [1.801, 5.593, 4.122], [4.299, 4.335, 3.832], [1.193, 5.407, 7.557], [1.492, 0.381, 9.356], [2.725, 4.535, 1.44], [8.077, 3.447, 7.802], [2.084, 8.48, 4.928], [10.3, 2.558, 9.945], [0.838, 9.178, 7.374], [7.881, 9.762, 8.61], [1.933, 3.137, 8.82], [2.194, 0.295, 6.58], [10.268, 7.449, 5.241], [4.013, 2.041, 2.189], [8.848, 7.123, 7.919]], "O": [[9.969, 8.721, 9.833], [1.511, 1.754, 4.184], [8.385, 4.646, 1.028], [8.103, 0.128, 3.606], [9.584, 1.767, 4.813], [4.028, 2.477, 10.409], [6.059, 4.856, 5.898], [7.842, 7.652, 10.545], [10.743, 3.574, 3.079], [3.435, 6.82, 2.846], [3.367, 2.502, 5.991], [0.815, 9.921, 0.972], [8.24, 4.189, 3.598], [4.024, 6.477, 5.344], [6.156, 6.24, 3.583], [6.035, 2.241, 4.18], [8.335, 2.119, 1.863], [7.118, 1.531, 9.729], [5.453, 2.863, 8.052], [3.554, 0.269, 4.305], [8.901, 5.281, 6.034], [7.572, 7.429, 5.474], [7.144, 1.169, 7.032], [6.175, 3.723, 1.991], [4.688, 10.513, 8.835], [3.613, 8.797, 7.048], [3.582, 5.567, 8.851], [8.542, 10.177, 5.903], [10.668, 6.207, 1.368], [0.576, 7.902, 2.893], [3.265, 10.343, 0.597], [1.245, 5.544, 10.137], [8.765, 10.47, 1.023], [10.354, 1.01, 7.629], [6.097, 5.585, 9.684], [5.265, 7.767, 8.61], [5.994, 9.669, 6.668], [6.157, 8.788, 3.668], [4.44, 6.912, 0.294], [8.275, 7.358, 2.764], [0.467, 3.46, 5.729], [1.987, 8.362, 10.013], [6.319, 0.319, 1.93]], "Si": [[4.743, 6.491, 9.559], [9.013, 6.925, 6.183], [1.134, 2.035, 9.964], [7.469, 10.33, 7.123], [5.219, 5.502, 4.697], [2.681, 1.237, 5.268], [2.057, 4.86, 8.892], [3.149, 2.906, 0.978], [1.913, 9.908, 10.532], [3.016, 5.087, 2.969], [7.12, 7.56, 3.913], [4.921, 9.209, 7.886], [7.815, 3.639, 2.143], [0.39, 8.581, 4.377], [7.907, 0.563, 2.044], [2.227, 9.308, 6.423], [2.763, 7.049, 4.367], [5.094, 2.987, 3.056], [8.501, 8.297, 9.158], [9.37, 0.092, 4.682], [0.858, 0.051, 7.731], [6.935, 2.308, 8.3], [0.145, 2.664, 4.382]], "Y": [[0.47, 7.353, 8.511], [2.406, 4.519, 5.986], [5.159, 0.715, 0.139], [10.213, 5.845, 3.569], [3.646, 1.772, 8.173], [7.158, 5.433, 7.791], [2.135, 6.877, 0.921], [9.189, 0.572, 9.769], [10.359, 3.456, 7.791], [5.727, 10.743, 4.177], [2.047, 0.436, 2.358], [6.742, 6.241, 0.956], [0.016, 4.075, 0.845], [9.787, 8.42, 1.297], [7.656, 3.262, 5.462]]}}, "structure_relaxed_by_dft": {"cubic_cell_side_angstrom": 10.768, "positions_angstrom": {"N": [[1.615, 2.146, 0.811], [10.734, 10.176, 4.104], [1.808, 5.589, 4.12], [4.294, 4.324, 3.834], [1.195, 5.423, 7.537], [1.483, 0.383, 9.34], [2.741, 4.541, 1.429], [8.067, 3.455, 7.81], [2.086, 8.477, 4.912], [10.28, 2.559, 9.923], [0.829, 9.165, 7.356], [7.847, 9.746, 8.608], [1.927, 3.136, 8.793], [2.195, 0.291, 6.57], [10.252, 7.448, 5.227], [3.994, 2.038, 2.191], [8.837, 7.109, 7.92]], "O": [[9.95, 8.73, 9.819], [1.518, 1.753, 4.183], [8.374, 4.638, 1.025], [8.097, 0.126, 3.604], [9.578, 1.768, 4.81], [4.023, 2.47, 10.391], [6.056, 4.844, 5.886], [7.836, 7.642, 10.549], [10.738, 3.569, 3.073], [3.432, 6.826, 2.833], [3.379, 2.496, 5.985], [0.812, 9.916, 0.973], [8.226, 4.186, 3.597], [4.03, 6.48, 5.336], [6.15, 6.227, 3.572], [6.034, 2.229, 4.174], [8.33, 2.112, 1.858], [7.098, 1.528, 9.731], [5.447, 2.883, 8.033], [3.559, 0.259, 4.299], [8.907, 5.263, 6.025], [7.562, 7.407, 5.478], [7.131, 1.17, 7.042], [6.162, 3.713, 1.985], [4.685, 10.491, 8.815], [3.601, 8.766, 7.046], [3.573, 5.564, 8.852], [8.527, 10.171, 5.897], [10.643, 6.205, 1.362], [0.584, 7.892, 2.879], [3.262, 10.332, 0.592], [1.231, 5.528, 10.127], [8.742, 10.447, 1.019], [10.336, 1.011, 7.604], [6.089, 5.563, 9.687], [5.282, 7.739, 8.579], [5.982, 9.655, 6.644], [6.15, 8.772, 3.658], [4.44, 6.928, 0.292], [8.278, 7.344, 2.771], [0.481, 3.468, 5.721], [1.982, 8.357, 9.988], [6.299, 0.323, 1.941]], "Si": [[4.74, 6.482, 9.549], [9.013, 6.913, 6.181], [1.132, 2.039, 9.943], [7.455, 10.317, 7.118], [5.212, 5.491, 4.689], [2.689, 1.23, 5.264], [2.046, 4.855, 8.878], [3.144, 2.907, 0.977], [1.908, 9.903, 10.513], [3.018, 5.084, 2.961], [7.116, 7.545, 3.913], [4.918, 9.187, 7.867], [7.802, 3.629, 2.142], [0.392, 8.575, 4.361], [7.89, 0.557, 2.044], [2.221, 9.289, 6.413], [2.763, 7.046, 4.358], [5.083, 2.974, 3.055], [8.48, 8.287, 9.155], [9.361, 0.092, 4.677], [0.853, 0.049, 7.716], [6.922, 2.317, 8.306], [0.152, 2.665, 4.379]], "Y": [[0.466, 7.349, 8.509], [2.425, 4.51, 5.985], [5.158, 0.701, 0.144], [10.19, 5.833, 3.57], [3.653, 1.774, 8.171], [7.129, 5.434, 7.776], [2.125, 6.871, 0.917], [9.176, 0.568, 9.76], [10.337, 3.471, 7.777], [5.727, 10.72, 4.193], [2.055, 0.436, 2.355], [6.723, 6.226, 0.969], [10.76, 4.07, 0.841], [9.776, 8.403, 1.295], [7.651, 3.248, 5.463]]}}, "run_times": ["melt and quench on the learned potential PET-MAD-S 1.6 (with VASP's single points, to correct its pressure), 6 runs (98 to 103 atoms): 6,109 to 6,696 s each on 4 vCPUs (AMD EPYC).", "r²SCAN+rVV10 relaxation in VASP, 6 runs (98 to 103 atoms): 245 to 929 s each on 16 vCPUs (AMD EPYC, Intel Xeon).", "r²SCAN response to a field in VASP, 4 runs (98 to 103 atoms): 1,301 to 2,375 s each on 16 vCPUs (AMD EPYC, Intel Xeon).", "r²SCAN+rVV10 force constants in VASP, 4 runs (98 to 103 atoms): 450 to 657 s each on 16 vCPUs (AMD EPYC, Intel Xeon).", "r²SCAN+rVV10 elastic constants in VASP, 6 runs (98 to 103 atoms): 620 to 1,909 s each on 16 vCPUs (AMD EPYC, Intel Xeon).", "HSE06 levels in VASP, 4 runs (98 to 103 atoms): 142 to 208 s each on 16 vCPUs (AMD EPYC, Intel Xeon).", "r²SCAN optical spectrum in VASP, 4 runs (98 to 103 atoms): 514 to 759 s each on 16 vCPUs (AMD EPYC, Intel Xeon)."]}